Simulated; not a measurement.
{"formula": "Ti3Co2Ga3", "space_group": "P-62m", "property": "relaxed structure and formation energy", "method": {"name": "r²SCAN", "program": "dft", "known_error": "On magnetic metals in our tests, it missed measured formation enthalpies by 0.08 eV per atom and volumes by 2% on average. Its competing phases and elements may have used any of our builds. Put on one zero, their energies agreed within 0.13 meV per atom in nine of ten, but about one magnetic run in fifty ended in another state."}, "notes": ["A learned potential took the relaxation's first steps, and DFT finished it. No distortion of lower symmetry was looked for, except any that an order of spins or orbitals brings, so the crystal may be unstable against one.", "The hull is built from a list of measured and predicted phases of these elements, in the same method. Most of those were relaxed by a learned potential and then loosely by DFT, which in a few left the potential's cell as it was.", "In our tests the cohesive energies of 22 transition metals missed by 0.4 eV per atom on average, and a compound carries its elements' errors in proportion.", "The states at the Fermi level are averaged over about 0.1 eV.", "The formation energy is relative to ω-Ti (lower in r²SCAN than its usual form), ferromagnetic fcc Co (lower in r²SCAN than its usual form) and α-Ga.", "Our list of phases has no other structure of this formula, so none was compared.", "r²SCAN puts the magnetic metals Cr, Fe and Co too low in energy beside many of their compounds, so one that has been made can seem unstable, most of all where that element is among its competing phases. In our tests, the formation energies of CoSb, Co₂P, Zr₂Co, HfCo₂, FeGe, FeSi and Cr₃Si lay about 0.1 to 0.2 eV per atom above measured ones, but those of Pt's alloys with Cr or Fe (CrPt₃, FePt, FePt₃ and Fe₃Pt) lay about as far below.", "r²SCAN can give a metal moments that are too large, or that the real one lacks, and can choose the wrong order."], "values": {"formation_energy_eV_per_atom": -0.476, "energy_above_hull_meV_per_atom": 42, "cohesive_energy_eV_per_atom": 4.48, "band_gap_eV": 0.0, "states_at_fermi_level_per_eV_per_atom": 0.44, "unenhanced_sommerfeld_coefficient_mJ_per_K2_per_mol_of_atoms": 1.03, "density_g_per_cm3": 6.87, "volume_Å3_per_atom": 14.21, "magnetic_order": "antiferromagnetic", "kind_of_order_is_decided_in_this_method": true, "net_moment_μB_per_formula_unit": 0.0, "dimensions_of_bonding": 3, "is_polar": false, "nearest_neighbours_Å": {"Ti–Co": 2.49, "Co–Ga": 2.6}, "neighbours": {"Ti": "4 Co at 2.49 Å, 6 Ga (2 at 2.74 and 4 at 2.84 Å) and 2 Ti at 2.97 Å", "Co": "6 Ti at 2.49 Å and 3 Ga at 2.60 Å", "Ga": "2 Co at 2.60 Å, 4 Ga (2 at 2.70 and 2 at 2.97 Å) and 6 Ti (2 at 2.74 and 4 at 2.84 Å)"}, "shortest_distances_of_other_pairs_Å": {"Co–Co": 2.97}, "lowest_mixture_of_other_formulas": [{"formula": "TiGa", "space_group": "P4/mmm", "share_of_atoms": 0.5, "formation_energy_eV_per_atom": -0.527, "structure_is_from": "the Materials Project"}, {"formula": "Co2TiGa", "space_group": "Fm-3m", "share_of_atoms": 0.5, "formation_energy_eV_per_atom": -0.509, "structure_is_from": "the Materials Project"}], "energy_above_that_mixture_meV_per_atom": 42}, "structure": {"cell": {"a": 6.646, "c": 2.973}, "sites": [["Ti", "3f", 0.4192, 0, 0], ["Co", "2d", "1/3", "2/3", 0.5], ["Ga", "3g", 0.7652, 0, 0.5]], "relaxed_in": "r²SCAN", "before_relaxation": {"source": "a calculated one, made by putting other elements into a structure from the Materials Project or the Crystallography Open Database and relaxing it with the learned potential PET-OMat", "space_group": "P-62m", "cell": {"a": 6.654, "c": 3.024}, "sites": [["Ti", "3f", 0.4195, 0, 0], ["Co", "2d", "1/3", "2/3", 0.5], ["Ga", "3g", 0.765, 0, 0.5]]}}, "notes_on_the_results": {"notes": ["The relaxed crystal is itself among the listed phases, one from Alexandria."]}, "run_times": {"relaxation_and_ground_state": ["The learned potential PET-OMat, first guess at the structure, which DFT may not use (8 atoms): 6 s on 4 vCPUs (Intel Xeon).", "r²SCAN single point, 9 runs: from 12 s (8 atoms, 324 k-points, light settings) to 95 s (16 atoms, 216 k-points, spin-polarised, light settings) on 4 vCPUs, summing to 5.2 min.", "r²SCAN single point (32 atoms, 81 k-points, spin-polarised, light settings): 35 s on 16 vCPUs (AMD EPYC).", "r²SCAN relaxation (8 atoms, 432 k-points, spin-polarised, 6 steps): 39 s on 4 vCPUs (Intel Xeon 6975P-C).", "r²SCAN single point, 5 runs (spin-polarised, light settings): from 63 s (16 atoms, 162 k-points) to 4.9 min (16 atoms, 216 k-points) on 4 vCPUs, summing to 15 min.", "r²SCAN single point with band energies (8 atoms, 1,088 k-points, bands at 228 k-points, spin-polarised): 58 s on 4 vCPUs (AMD EPYC).", "Together these used 96 vCPU-minutes."]}}